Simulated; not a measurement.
{"formula": "Sr2CaIrO6", "space_group": "P2_1/c", "property": "magnetocrystalline anisotropy and orbital moments", "method": {"name": "r²SCAN with spin–orbit coupling, in the projected form, by second variation, without the spins' canting", "program": "dft", "known_error": "Our tests hardly cover such a crystal, and so don't give its error. r²SCAN has no unique form for spins that can tilt. On 60 random magnets with small cells, in the DFT code but with older PAW data and coarser k-meshes, the spin–orbit part in its multicollinear form, which we trust less, differed from the projected form's by a median of 21%, and had the other sign for 6."}, "notes": ["These values belong to the calculated collinear order, which may well not be the real one, and another order would have others.", "With so heavy an element, second variation can be a third off a self-consistent result.", "With 4d and 5d ions we have set three insulators against measurements, whose sizes are uncertain by a factor of two or three. For SrRu₂O₆ and NaOsO₃ r²SCAN gave the measured easy axis, but a smaller size, by up to about five times, or fifteen with canting left out. For (NH₄)₂ReF₆, with rubidium standing in for its ammonium, it gave about twice the size that a powder's susceptibility suggests, and the other sign.", "The anisotropy is for 0 K, and includes the dipolar energy. We haven't tested the orbital moments against measurements.", "An element's sites are numbered as they come in the structure.", "The remaining notes are on the crystal's structure and ground state.", "The magnetic orders were compared without spin–orbit coupling, which is strong on Ir, and can change which is lowest.", "r²SCAN can choose the wrong magnetic order, or give one to a crystal that really has none."], "caution": "The crystal's structure or ground state is in some doubt; see the notes after the results.", "values": {"anisotropy_constant_MJ_per_m3": 2.89, "anisotropy_energy_meV_per_magnetic_atom": 2.5, "easy_axis": "[1 0 0.53]", "hard_axis": "b", "direction_is_clear_of_the_known_error": null, "orbital_moments_μB": {"spins along [1 0 0.53]": {"Ir": -0.024, "O1": -0.012, "O2": 0.021, "O3": 0.023}, "spins along [1 0 −0.79]": {"Ir": -0.025, "O1": 0.021, "O2": 0.002, "O3": 0.013}}}, "structure": {"cell": {"a": 5.751, "b": 5.856, "c": 9.969, "beta": 124.9}, "sites": [["Sr", "4e", 0.2596, 0.0437, 0.7497], ["Ca", "2a", 0, 0, 0], ["Ir", "2d", 0.5, 0, 0.5], ["O", "4e", 0.1931, 0.0232, 0.2716], ["O", "4e", 0.2702, 0.69, 0.0391], ["O", "4e", 0.3585, 0.2313, 0.0445]], "relaxed_in": "r²SCAN", "starting_structure": "a calculated one from the Materials Project"}, "ground_state": {"method": "r²SCAN", "program": "dft", "energy_above_hull_meV_per_atom": 0, "magnetic_order": "antiferromagnetic"}, "notes_on_the_results": {"notes": ["These values may be far off, even in sign, since it is an insulator whose Ir has a d orbital of the minority spin that is 51% full.", "In the calculated order, spins are parallel out to 5.75 Å, and opposed in all of the Ir–Ir pairs at 5.78 Å and in all at 5.80 Å. The real crystal's pattern can be another.", "Spin–orbit coupling is added to the collinear state by second variation. In r²SCAN the spin moments within atomic spheres are Ir ±1.18, O1 ±0.16, O2 ±0.17, O3 ±0.16 μB. Without spin–orbit coupling, and on a rough k-mesh, the gap is about 0.7 eV.", "The easiest direction comes out as [1 0 0.53]. Spins along [1 0 −0.79] cost 2.48 meV per magnetic atom more, and along b, the hardest, 2.68. The barrier between the first two is K = 2.89 MJ/m³, to within about 0.05 from the k-points and their smearing.", "In meV per magnetic atom, the energy along [1 0 −0.79] less that along [1 0 0.53] is made of +2.49 from spin–orbit coupling in second variation and +0.00 from the dipolar fields between the atoms (without a sample's shape). Half the change in each element's spin–orbit energy is Sr +0.00, Ca +0.00, Ir +2.34, O +0.01. That splits what two elements cause together equally between them, and would add up to the first part if second order were exact.", "Orbital moments are means over a site's atoms, projected on orthogonalised (Löwdin) atomic orbitals, in second variation, and positive where parallel to the atom's spin.", "The dipolar part is summed over the spin density of the run without spin–orbit coupling. It leaves out each atom's field on itself, taking an atom to be all the points that lie nearest to it.", "In its projected form, r²SCAN sees the spin density only along the direction that is being tested, so a tilt of the spins away from that direction has no exchange field. Symmetry lets the spins cant when they lie along some of these directions. The projected form leaves out the energy of that canting, which can exceed the whole anisotropy, and reverse its sign. Second variation in the multicollinear form, which includes canting but can also give an ion a false anisotropy, above all one of spin ½, would make the whole energy along [1 0 −0.79] less that along [1 0 0.53] +3.10 meV per magnetic atom, in place of +2.48.", "The finest k-mesh has 480 points, with a smearing of 0.05 eV. The directions are compared by their free energies at that smearing. The PAW data and the cutoff, of 627 eV, are the defaults of the DFT code.", "The remaining notes are on the crystal's structure and ground state.", "Without a U, the gap in r²SCAN of a compound with moments on an open d shell can be several times too narrow."]}, "run_times": {"this_property": ["r²SCAN single point (20 atoms, 60 k-points, spin-polarised): 29 s on 8 vCPUs (Intel Xeon).", "NumPy and SciPy, dipolar sum over the spin density: 9 s on 8 vCPUs (Intel Xeon).", "r²SCAN single point with force-theorem magnetic anisotropy, continued from the converged state, 2 runs (20 atoms, 60 k-points, 480-point k-mesh for the non-self-consistent bands, spin-polarised): 6.1 to 7.3 min each on 8 vCPUs (Intel Xeon).", "Together these used 1.9 vCPU-hours."]}}